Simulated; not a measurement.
{"formula": "Ba2In2O5", "space_group": "Pmm2", "property": "lattice thermal conductivity", "of": {"temperature_K": 300}, "method": {"name": "the phonons' Boltzmann equation with three-phonon, four-phonon and isotope scattering, and wave-like tunnelling between branches, on forces from r²SCAN", "program": "The DFT code, phono3py 4.13 and FourPhonon 1.3, with our own scripts for the force constants", "known_error": "In our test of r²SCAN near 300 K on 7 crystals with such strongly damped phonons, it was typically a factor of 1.4 from the measured value, and mostly too low."}, "notes": ["The crystal is taken as perfectly ordered, and any mixing of its elements on one kind of site, as in a solid solution, would usually lower the conductivity, and greatly if their masses differ widely.", "The conductivity is a mean over directions, for the perfect lattice as it is at 0 K, whether or not that survives to this temperature.", "The force constants were fitted to the forces in 158 randomly displaced supercells, with Born charges found by perturbation theory with r²SCAN.", "The strongest bonds set the cubic forces' share, which says little of a loosely held atom.", "The carriers' medians are weighted by the heat that each mode carries, and that of the free path needn't be the product of the other two. These medians follow whichever modes still carry the heat, so more scattering can raise them.", "Branches are counted from the lowest at each wavevector.", "The phonons' mesh has 1,183 wavevectors, and a listed mode's share of the heat is that of all its equivalent wavevectors together. The modes nearest Γ also stand for the longer waves that the mesh misses, so their shares, and those of the lowest frequencies, depend on the mesh.", "Tunnelling between branches is in the conductivity, and is left out of the shares of the heat and of the medians.", "An element's sites are numbered in the order in which the structure lists them.", "Wavevectors q are in the reciprocal axes of the conventional cell.", "The remaining notes are on the crystal's structure and ground state.", "The gap of an oxide of Zn, Cd, In or tetravalent Sn in r²SCAN is often half the real one."], "caution": "Some of these results are doubtful; see the notes after them.", "values": {"conductivity_W_per_m_K": 2.5, "conductivity_by_axis_W_per_m_K": {"a": 3.1, "b": 2.4, "c": 2.1}, "isotopically_pure_conductivity_W_per_m_K": 2.5, "conductivity_in_100_nm_grains_W_per_m_K": 1.9, "conductivity_by_axis_within_one_100_nm_grain_W_per_m_K": {"a": 2.4, "b": 1.7, "c": 1.6}, "frequency_below_which_heat_is_carried_in_100_nm_grains_cm-1": {"50%": 66, "90%": 288}, "percent_of_heat_by_the_lowest_three_branches_in_100_nm_grains": 59, "lattice_thermal_diffusivity_mm2_per_s": 1.2, "isochoric_heat_capacity_MJ_per_m3_K": 2.13, "heat_carriers": {"median_free_path_nm": 20, "median_speed_km_per_s": 2.5, "median_lifetime_ps": 8.3, "percent_of_heat_capacity_that_carries_half_the_heat": 0.72}, "frequency_below_which_heat_is_carried_cm-1": {"50%": 48, "90%": 244}, "percent_of_heat_by_frequency_cm-1": {"0 to 50": 51, "50 to 100": 26, "100 to 150": 5, "150 to 200": 5, "200 to 250": 4, "250 to 300": 3, "300 to 350": 1, "350 to 400": 1, "over 400": 4}, "percent_of_heat_by_branch": {"1": 18, "2": 30, "3": 22, "4": 3, "5": 2, "6": 2, "7 to 27": 23}, "modes_that_carry_the_most_heat": [{"branch": 3, "at": "q = (1/13, 0, 0)", "equivalent_wavevectors": 2, "frequency_cm-1": 34, "speed_km_per_s": 5.1, "lifetime_ps": 32, "percent_of_heat": 3.4}, {"branch": 3, "at": "q = (1/13, 1/7, 1/13)", "equivalent_wavevectors": 8, "frequency_cm-1": 52, "speed_km_per_s": 4.6, "lifetime_ps": 11, "percent_of_heat": 2.8}, {"branch": 2, "at": "q = (0, 1/7, 0)", "equivalent_wavevectors": 2, "frequency_cm-1": 17, "speed_km_per_s": 3.0, "lifetime_ps": 91, "percent_of_heat": 2.8}, {"branch": 1, "at": "q = (0, 1/7, 0)", "equivalent_wavevectors": 2, "frequency_cm-1": 15, "speed_km_per_s": 2.6, "lifetime_ps": 120, "percent_of_heat": 2.7}, {"branch": 3, "at": "q = (1/13, 1/7, 0)", "equivalent_wavevectors": 4, "frequency_cm-1": 45, "speed_km_per_s": 5.2, "lifetime_ps": 15, "percent_of_heat": 2.7}, {"branch": 2, "at": "q = (1/13, 0, 0)", "equivalent_wavevectors": 2, "frequency_cm-1": 19, "speed_km_per_s": 2.9, "lifetime_ps": 65, "percent_of_heat": 2.3}, {"branch": 3, "at": "q = (0, 1/7, 1/13)", "equivalent_wavevectors": 4, "frequency_cm-1": 40, "speed_km_per_s": 4.7, "lifetime_ps": 14, "percent_of_heat": 2.1}, {"branch": 2, "at": "q = (0, 0, 1/13)", "equivalent_wavevectors": 2, "frequency_cm-1": 17, "speed_km_per_s": 2.8, "lifetime_ps": 67, "percent_of_heat": 2.0}], "heat_capacity_weighted_anharmonic_linewidth_percent_of_frequency": 4.3, "cubic_forces_at_classical_thermal_displacements_percent_of_harmonic": 18, "four_phonon_percent_of_heat_carrying_phonons_scattering": 11, "tunnelling_percent_of_conductivity": 13}, "structure": {"cell": {"a": 4.12, "b": 8.627, "c": 4.253}, "sites": [["Ba", "2g", 0, 0.2176, 0], ["In", "1c", 0.5, 0, 0.4905], ["In", "1d", 0.5, 0.5, 0.5727], ["O", "1a", 0, 0, 0.5058], ["O", "1b", 0, 0.5, 0.7631], ["O", "1c", 0.5, 0, 0.9905], ["O", "2h", 0.5, 0.2723, 0.4477]], "relaxed_in": "r²SCAN", "starting_structure": "a calculated one from the Alexandria database"}, "ground_state": {"method": "r²SCAN", "program": "dft", "energy_above_hull_meV_per_atom": 60, "magnetic_order": "none"}, "notes_on_the_results": {"notes": ["The conductivity would be 12% higher without four-phonon scattering, and unchanged in the relaxation-time approximation.", "Our own correction for the longest sound waves, which phono3py's mesh samples poorly, gives 13% of the conductivity.", "The grains' walls are taken to scatter every phonon. The conductivity in grains includes 0.33 W/(m K) of tunnelling, which was calculated again with the walls' scattering added to the modes' widths. The values by axis within one grain include tunnelling.", "Tunnelling isn't calculated again for the mean values without four-phonon scattering and with one isotope of each element, but is held at 0.32 W/(m K).", "By the fitted force constants, the lowest optical mode at Γ is 81 cm⁻¹, moving the atoms mostly along c, with 98% of its kinetic energy on Ba; and the lowest mode of the waves that double the cell, at q = (0, 0, 1/2), is 39 cm⁻¹, with 51% of its kinetic energy on Ba and 44% on In (42% on In1). Under 40 cm⁻¹ the fit can be off by tens of cm⁻¹, and can hide a weak instability. A mode can be low because its atoms are heavy, so these shares needn't show which atom is held most loosely.", "At 300 K its phonons are strongly damped. Heat then also shifts their frequencies, which is left out, and can change the value by a third or more.", "A separate calculation of its harmonic spectrum, by frozen waves, found no imaginary mode at its own wavevectors.", "The remaining notes are on the crystal's structure and ground state.", "Another structure of this formula, one from the Materials Project in space group Ima2, lies 59 meV per atom below the crystal."]}, "run_times": {"this_property": ["Drawing of randomly displaced supercells: 2 s on 4 vCPUs (AMD EPYC).", "r²SCAN single point, 76 runs: from 4 s (45 atoms, 2×2×2 k-mesh) to 14 s (45 atoms, 3×3×3 k-mesh) on 16 vCPUs, summing to 9.1 min.", "r²SCAN single point, 86 runs: from 14 s (27 atoms, 12 k-points) to 37 s (36 atoms, 12 k-points) on 4 vCPUs (Intel Xeon), summing to 32 min.", "r²SCAN DFPT permittivity and Born charges with their ground state (9 atoms, 100 k-points, further k-points of its own for the field's response): 13 s on 16 vCPUs (AMD EPYC).", "phono3py and FourPhonon, phonon Boltzmann transport with three-phonon scattering and randomly sampled four-phonon processes, after a fit of force constants to given forces (9 atoms, 1,183 three-phonon q-points): 3.3 min on 16 vCPUs (Intel Xeon).", "Together these used 5.5 vCPU-hours."]}}